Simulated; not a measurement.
{"formula": "Li5TcO6", "space_group": "C2/m", "property": "effective masses", "method": {"name": "r²SCAN without spin–orbit coupling or phonons, as the bare bands' conductivity masses, averaged over each edge's carriers at 300 K", "program": "The DFT code and BoltzTraP2 26.3.1", "known_error": "In our tests against HSE06 with spin–orbit coupling, r²SCAN's mean masses were 8% off for the electrons of 12 semiconductors and 13% off for the holes of nine, which were mostly too light."}, "notes": ["A carrier's mass is the harmonic mean over directions.", "The distance to the next band is the least at one k-point, among the states within 0.1 eV of the edge.", "Coordinates of k are in the reciprocal axes of the conventional cell.", "The remaining notes are on the crystal's structure and ground state.", "The gap in r²SCAN is typically 20 to 30% too narrow, by our tests."], "structure": {"cell": {"a": 5.005, "b": 8.648, "c": 4.977, "beta": 109.93}, "sites": [["Li", "2a", 0, 0, 0], ["Li", "4g", 0, 0.3244, 0], ["Li", "4h", 0, 0.1669, 0.5], ["Tc", "2d", 0, 0.5, 0.5], ["O", "4i", 0.2713, 0, 0.728], ["O", "8j", 0.2312, 0.3463, 0.7341]], "relaxed_in": "r²SCAN", "starting_structure": "a calculated one from the Open Quantum Materials Database"}, "values": {"electron_mass_mₑ": 1.8, "electron_masses_by_direction_mₑ": {"along b": 1.5, "at 2° from a": 1.7, "at 2° from the normal to the ab plane": 2.7}, "electron_density_of_states_mass_mₑ": 2.8, "effective_density_of_conduction_states_at_300_K_per_cm3": 1.2e+20, "conduction_bottom_at": "zone-boundary point k = (0.5, 0.5, −0.5)", "distance_to_the_next_conduction_band_eV": 0.29, "hole_mass_mₑ": 2.7, "hole_masses_by_direction_mₑ": {"along b": 2.2, "at 10° from the normal to the ab plane": 2.4, "at 10° from a": 4.1}, "hole_density_of_states_mass_mₑ": 7.1, "effective_density_of_valence_states_at_300_K_per_cm3": 4.8e+20, "valence_top_at": "zone-boundary point k = (0, 1, 0)", "distance_to_the_next_valence_band_eV": 0.03}, "ground_state": {"method": "r²SCAN", "program": "dft", "energy_above_hull_meV_per_atom": 0, "magnetic_order": "none"}, "run_times": {"this_property": ["r²SCAN single point with band energies, 2 runs (12 atoms, 100 k-points): 5 s (bands at 1 k-point) and 12 s (bands at 159 k-points) on 4 vCPUs (AMD EPYC).", "r²SCAN single point with band energies, 4 runs (12 atoms, 100 k-points): from 5 s (bands at 294 k-points) to 7 s (bands at 320 k-points) on 16 vCPUs, summing to 22 s.", "BoltzTraP2, band interpolation and Boltzmann transport (12 atoms, 8 bands, 676 irreducible k-points): 19 s on 4 vCPUs (AMD EPYC).", "Together these used 8.3 vCPU-minutes."]}}